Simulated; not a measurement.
{"formula": "Sr2RhPt3Zn4", "space_group": "P-4m2", "property": "Bader charges", "method": {"name": "r²SCAN, with Bader's analysis of the density", "program": "our DFT code", "known_error": "In our tests on over 100 crystals, our DFT code's and VASP's mean charges of an element differed by 0.01 e in the median, and by about 0.3 e at most, in perchlorates, where our DFT code's match a calculation with all the electrons."}, "notes": ["Sites are numbered by element in the order of the structure's list, and are given only where an element's atoms differ by 0.05 e or more.", "A Bader charge is not an oxidation state: in a salt it's usually smaller, and in an alloy it also counts how the atoms share the space.", "Our own script averages the atoms' charges, and gives any maximum of the density on a bond between two like atoms of a non-metal or metalloid to those atoms.", "Electrons between the atoms, as in an electride, count as an atom's unless the density has a maximum there.", "The values leave out spin–orbit coupling."], "values": {"mean_charges_e": {"Sr": 1.43, "Rh": -0.6, "Pt": -1.19, "Zn": 0.33}, "charges_of_unlike_sites_e": {"Pt1": -0.99, "Pt2": -1.29, "Zn1": 0.38, "Zn2": 0.38, "Zn3": 0.27}, "mean_basin_volumes_Å3": {"Sr": 17.9, "Rh": 21.0, "Pt": 26.4, "Zn": 14.2}}, "structure": {"cell": {"a": 4.304, "c": 10.404}, "sites": [["Sr", "2g", 0, 0.5, 0.2402], ["Rh", "1a", 0, 0, 0], ["Pt", "1b", 0.5, 0.5, 0], ["Pt", "2g", 0, 0.5, 0.631], ["Zn", "1c", 0.5, 0.5, 0.5], ["Zn", "1d", 0, 0, 0.5], ["Zn", "2g", 0, 0.5, 0.8737]], "relaxed_in": "r²SCAN", "starting_structure": "a calculated one from the Alexandria database"}, "ground_state": {"method": "r²SCAN", "program": "our DFT code", "energy_above_hull_meV_per_atom": 22, "magnetic_order": "none"}, "run_times": {"this_property": ["Our DFT code, r²SCAN single point with Bader charges (10 atoms, 432 k-points): 40 s on 4 vCPUs (AMD EPYC)."]}}